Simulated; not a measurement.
{"formula": "Nb3SiGa", "space_group": "P4/mbm", "property": "random alloy", "of": {"alloy": "Nb3(Si1-xGax)2", "x": 0.5}, "method": {"name": "r²SCAN on a special quasirandom cell of 60 atoms, at 0 K and without the entropy of mixing", "program": "The DFT code, and icet 4.0 for the arrangement", "known_error": "We have no test on such alloys, and in our tests on eight alloys of two metals, the mixing energy missed the measured or fitted one by 17 meV per atom on average, and by 48 in Cu–Au."}, "notes": ["Neither end member was found to have moments, and the cell was calculated without spin.", "The distances are means over each shared site's 9 nearest atoms."], "structure": {"cell": {"a": 6.819, "c": 3.504}, "sites": [["Nb", "2a", 0, 0, 0], ["Nb", "4h", 0.1736, 0.6736, 0.5], [{"Si": 0.5, "Ga": 0.5}, "4g", 0.3737, 0.8737, 0]], "relaxed_in": "r²SCAN", "starting_structure": "one between the relaxed Nb3Si2 and Nb3Ga2, both begun in the structure of Nb3Si2, which is a calculated one from the Materials Project"}, "values": {"mixing_energy_meV_per_atom": -26.6, "interaction_parameter_eV_per_shared_site": -0.266, "formation_energy_eV_per_atom": -0.603, "density_g_per_cm3": 7.68, "volume_Å3_per_atom": 16.29, "volume_above_vegards_law_percent": -0.1, "mean_nearest_neighbour_distances_Å": {"Nb–Si": 2.66, "Nb–Ga": 2.7, "Si–Si": 2.42, "Si–Ga": 2.44, "Ga–Ga": 2.44}}, "ground_state": {"method": "r²SCAN", "program": "dft", "energy_above_hull_meV_per_atom": 8}, "notes_on_the_results": {"notes": ["Among measured and predicted phases the hull is of Nb5GaSi2 (I4/mcm), Nb3Ga2 (P4/mbm) and NbGa2 (Pnma), and lies 35 meV per atom below the end members in this structure, from which the mixing energy is taken.", "The mixing energy takes the end members on the cell's own k-points, and would be −26.5 meV per atom with them on their usual meshes. In our tests on small cells of metals, the k-points left errors of up to 4 meV per atom in the mixing energy.", "The structure is the supercell's average, in Nb3Si2's symmetry, and the atoms lie up to 0.09 Å from its sites. A learned potential took the relaxation's first steps, and DFT finished it.", "The formation energy is relative to bcc Nb, diamond Si and α-Ga."]}, "run_times": {"this_property": ["r²SCAN single point, 9 runs: from 6 s (10 atoms, 192 k-points, light settings) to 21 s (20 atoms, 96 k-points, spin-polarised, light settings) on 4 vCPUs (AMD EPYC), summing to 1.9 min.", "r²SCAN single point, 2 runs (20 atoms, 96 k-points, spin-polarised, light settings): 9 to 11 s each on 16 vCPUs (AMD EPYC).", "r²SCAN relaxation (10 atoms, 224 k-points, 6 steps): 16 s on 4 vCPUs (AMD EPYC).", "r²SCAN single point with band energies (10 atoms, 256 k-points, bands at 158 k-points): 9 s on 16 vCPUs (AMD EPYC).", "The learned potential PET-MAD, first guess at the structure, which DFT may not use (10 atoms): 9 s on 4 vCPUs (AMD EPYC).", "r²SCAN single point, 7 runs (10 atoms): from 6 s (180 k-points, light settings) to 18 s (576 k-points) on 4 vCPUs (AMD EPYC), summing to 85 s.", "r²SCAN single point (60 atoms, 96 k-points): 3.0 min on 16 vCPUs (AMD EPYC).", "r²SCAN relaxation (10 atoms, 216 k-points, 5 steps): 14 s on 4 vCPUs (AMD EPYC).", "r²SCAN relaxation, 2 runs: 11 s (10 atoms, 504 k-points, 3 steps) and 2.4 min (60 atoms, 45 k-points, 5 steps) on 16 vCPUs (AMD EPYC).", "r²SCAN single point with band energies (10 atoms, 252 k-points, bands at 148 k-points): 9 s on 16 vCPUs (AMD EPYC).", "The learned potential PET-MAD, relaxations of the shaken end members, with the choice of their supercell (60 atoms): 27 s on 4 vCPUs (Intel Xeon).", "icet and the learned potential PET-MAD, search for a special quasirandom structure, and its relaxation to start DFT from (60 atoms): 34 s on 4 vCPUs (Intel Xeon).", "Together these used 2.0 vCPU-hours.", "Its runs, timed or not, include those on its pure end members."]}}